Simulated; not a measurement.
{"formula": "C32H34N4O10", "space_group": "P-1", "property": "spin–orbit splittings at the band edges", "method": {"name": "r²SCAN with spin–orbit coupling", "program": "dft", "known_error": "In our tests on 11 semiconductors with no atom heavier than tellurium, r²SCAN's split-off energies were typically 5% under the measured ones (in Carrier and Wei, arXiv:cond-mat/0403409), while its gaps are usually too narrow, and its spin splittings have had only one test against measurement (Sakano et al., arXiv:1205.3005)."}, "notes": ["The bands, and so the gap, were made self-consistent with spin–orbit coupling, with no atom moved.", "The crystal has an inversion, which with time reversal keeps every level twofold, so no band's spins are split.", "Coordinates of k are in the reciprocal axes of the conventional cell."], "caution": "The crystal's structure or ground state is in some doubt; see the notes after the results.", "structure": {"cell": {"a": 6.19, "b": 8.468, "c": 14.82, "alpha": 81.41, "beta": 89.58, "gamma": 69.43}, "sites": [["C", "2i", 0.0177, 0.0457, 0.1023], ["C", "2i", 0.0877, 0.6816, 0.9981], ["C", "2i", 0.2131, 0.708, 0.7292], ["C", "2i", 0.2146, 0.5558, 0.7802], ["C", "2i", 0.2615, 0.5931, 0.5168], ["C", "2i", 0.2903, 0.3068, 0.6155], ["C", "2i", 0.33, 0.8413, 0.4091], ["C", "2i", 0.3828, 0.5772, 0.2469], ["C", "2i", 0.3835, 0.4232, 0.2954], ["C", "2i", 0.3766, 0.4237, 0.5543], ["C", "2i", 0.3878, 0.7932, 0.9371], ["C", "2i", 0.3934, 0.6661, 0.4614], ["C", "2i", 0.4173, 0.8819, 0.6341], ["C", "2i", 0.4145, 0.72, 0.6907], ["C", "2i", 0.415, 0.4113, 0.7926], ["C", "2i", 0.4596, 0.0028, 0.6931], ["H", "2i", 0.0518, 0.0473, 0.8611], ["H", "2i", 0.0992, 0.2834, 0.0034], ["H", "2i", 0.0745, 0.7075, 0.2767], ["H", "2i", 0.0535, 0.8174, 0.7174], ["H", "2i", 0.0576, 0.545, 0.8089], ["H", "2i", 0.084, 0.663, 0.5302], ["H", "2i", 0.1531, 0.6632, 0.0687], ["H", "2i", 0.1671, 0.5625, 0.9706], ["H", "2i", 0.2256, 0.4187, 0.3262], ["H", "2i", 0.2533, 0.9484, 0.595], ["H", "2i", 0.319, 0.0452, 0.7388], ["H", "2i", 0.3795, 0.0585, 0.2652], ["H", "2i", 0.4075, 0.91, 0.9029], ["H", "2i", 0.436, 0.8286, 0.1512], ["H", "2i", 0.4708, 0.7631, 1.0053], ["H", "2i", 0.4442, 0.1484, 0.414], ["H", "2i", 0.4724, 0.6893, 0.8983], ["O", "2i", 0.0936, 0.3355, 0.6402], ["O", "2i", 0.1507, 0.9614, 0.4058], ["O", "2i", 0.1956, 0.7236, 0.2374], ["O", "2i", 0.2274, 0.0197, 0.1044], ["O", "2i", 0.4087, 0.2625, 0.8384], ["N", "2i", 0.1448, 0.8171, 0.9438], ["N", "2i", 0.4731, 0.1547, 0.6371]], "relaxed_in": "r²SCAN+rVV10", "starting_structure": "a measured one from the Crystallography Open Database"}, "values": {"r²SCAN_gap_without_the_coupling_eV": 1.05, "r²SCAN_gap_with_the_coupling_eV": 1.05, "valence_top_at": "near k = (0, 0.08, −0.08)", "conduction_bottom_at": "near k = (0.49, 0.52, 0.15)", "valence_spin_splitting_meV": 0, "valence_spin_splitting_coefficient_α_eV_Å": 0, "conduction_spin_splitting_meV": 0, "conduction_spin_splitting_coefficient_α_eV_Å": 0}, "ground_state": {"method": "r²SCAN+rVV10", "program": "dft", "energy_above_hull_meV_per_atom": 179, "magnetic_order": "none"}, "notes_on_the_results": {"notes": ["Without the coupling, neither edge is a threefold level that lies clear of the other bands, so no split-off energy is given.", "The remaining notes are on the crystal's structure and ground state.", "Its volume ends 8% smaller than in the measured structure from which it began. The calculation leaves out thermal and zero-point expansion.", "In our tests on crystals of molecules, so narrow a gap in r²SCAN+rVV10 was typically 25 to 40% narrower than HSE06's, which may itself be too narrow."]}, "run_times": {"this_property": ["r²SCAN single point, 2 runs (80 atoms): 21 s (18 k-points) and 45 s (72 k-points) on 16 vCPUs (Intel Xeon).", "r²SCAN single point with band energies, 3 runs (80 atoms, 18 k-points): from 21 s (bands at 15 k-points) to 91 s (bands at 68 k-points) on 16 vCPUs (Intel Xeon), summing to 2.5 min.", "r²SCAN+SOC single point with band energies (80 atoms, 18 k-points, with a search for the band edges over many further k-points): 51 s on 16 vCPUs (Intel Xeon).", "Together these used 71 vCPU-minutes."]}}